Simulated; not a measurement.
{"material": "amorphous SiO₂/largely crystalline HfO₂ with an oxide layer of 75% Gd and 25% Sr", "family": "dipole layers between amorphous silica and largely crystalline hafnia", "design": {"dopant": "Sr", "codopant": "Gd", "share": 75}, "added_cations_1e14_per_cm2": {"Gd": 5.44, "Sr": 1.81}, "method": "Learned potentials made this structure. NEP89 quenched the two films, and PET-MAD relaxed them, and then, with every mass set to 25 u, melted the middle of the stack at 5000 K, held it at 3200 K for 4.5 ps, cooled it to 1400 K in 9 ps and then to 100 K, and relaxed it. r²SCAN in VASP at 420 eV (PAW, Γ point, dipole correction) then relaxed it for up to 12 steps, towards 0.12 eV/Å. Atoms tagged 0 stayed where the potentials put them, and those tagged 2 moved as one body. A threshold shift is the vacuum step of a blank, which is the same stack with a layer of HfO₂, less this stack's. The learned potential is poor for open 4f shells, so it melted Y in place of Gd, and only the DFT relaxation tells the two apart. There Gd is trivalent, with its 4f electrons held in the core, so their levels are left out of the gap. Our DFT code has no PAW file of Eu, Gd or Yb with 4f in the core, so VASP calculated these cells. The undoped ones are our DFT code's.", "check_against_measurements": "This method missed its check: for six elements, differences between mean shifts were 0.32 V off, where 0.25 was allowed and predicting no change gives 0.44. That supports a large change's direction, and not its size. The other quantities are unchecked. Measured with Gd alone, in other stacks: about −0.35 V from a cap of unknown dose, though +0.11 V without the gate's silicon overlayer (Caraveo-Frescas et al., Applied Physics Letters, 2012). Measured with Sr alone, in other stacks: the most negative of five caps of unknown dose (Kirsch et al., Applied Physics Letters, 2008), whose shifts were 0.25 to 0.6 V in size (Sivasubramani et al., VLSI Symposium 2007).", "limits": "There is no silicon channel, gate metal or fixed charge, and the layer was put at the interface by hand. The potentials have no explicit long-range electrostatics. PET-MAD's energies favour large dipoles more than r²SCAN's do, so it probably exaggerates differences between layers. The slab's free faces can set its gap. The melt's height is fixed by an assumed volume for each oxide, which the added thickness mostly repeats.", "note": "This is one small glass. Its step scatters from glass to glass by 0.6 to 1.2 V, depending on the layer, so only the mean of many is a prediction. A state's shares are of its weight inside VASP's PAW spheres, and another division would give other shares.", "zero_of_the_shifts": "The blank only adds HfO₂ to HfO₂, which should shift nothing, yet its vacuum step lies 0.26 ± 0.05 V from that of the stack with no layer, for an unknown cause. So the zero of these shifts is unsure by about that much, and those from the blank were mostly more negative than the measured ones.", "threshold_shift_of_all_cells_V": {"mean": -0.618, "standard_error": 0.074, "cells": 128, "mean_from_the_stack_with_no_layer": -0.353}, "r2SCAN": {"vacuum_step_hafnia_less_silica_eV": -0.635, "slab_gap_eV": 3.677, "highest_filled_state_shares": {"O": 0.92, "Si": 0.0, "Hf": 0.06, "Sr": 0.0, "Gd": 0.02}, "lowest_empty_state_shares": {"O": 0.24, "Si": 0.0, "Hf": 0.76, "Sr": 0.0, "Gd": 0.0}, "threshold_shift_V": -1.055, "largest_force_left_eV_per_angstrom": 0.215, "dopants": {"Gd": {"effective_coordination_number": 5.22, "oxygen_bond_angstrom": 2.279, "share_of_its_oxygens_on_Si": 0.48, "share_of_its_oxygens_on_Hf": 0.59}, "Sr": {"effective_coordination_number": 5.54, "oxygen_bond_angstrom": 2.634, "share_of_its_oxygens_on_Si": 0.3, "share_of_its_oxygens_on_Hf": 0.7}}, "Si_O_Si_bridges": 42, "oxygens_on_one_Si": 12, "O_O_bonds": 0}, "structure_from_the_learned_potentials": {"cell_angstrom": [10.5, 10.5, 29.0], "elements": "O O O O O O O O O Si O O Si Si O Si Si Si O O O O O O O Si O O O O O Si O O O O O O O O O O Si Si Si O Si O O O Si O O O Si Si O O Si Si Si O Si O Si Si O O Si O Si Si O Hf O O O O O O O Hf Hf O O O Hf Hf O Hf O O O Hf Hf O Hf O O O Hf O O O O O O Hf O O O O Hf O O Hf O Hf Hf O O O O Hf O Hf O O O O O Hf O Hf Hf O Hf Hf O Hf O Hf O O O O Sr Gd O O Gd O O O O O Sr Gd Gd O Gd O Gd", "tags": "1001000100101011101011011101100011011110001100100000001011101111101100002221211212211121211222111111121212112122211111221221121112222212212221221111111111111111111", "positions_angstrom": [[5.601, 4.287, 12.93], [7.977, 2.748, 6.781], [0.426, 9.484, 7.364], [2.688, 2.047, 15.369], [2.584, 2.646, 5.654], [4.185, 0.449, 6.115], [9.515, 9.741, 5.177], [1.621, 5.655, 9.782], [2.039, 4.202, 7.68], [7.746, 1.691, 7.977], [1.411, 10.258, 14.613], [6.371, 1.012, 7.52], [2.225, 1.042, 9.451], [0.568, 9.525, 5.737], [5.509, 6.089, 10.662], [5.273, 4.945, 9.549], [1.753, 5.748, 11.372], [9.56, 9.828, 8.151], [6.229, 10.406, 10.251], [1.297, 8.131, 5.24], [8.662, 6.041, 10.089], [3.617, 0.254, 9.731], [8.597, 4.931, 5.54], [8.405, 7.458, 12.378], [7.557, 2.105, 9.523], [2.37, 2.718, 11.996], [0.085, 3.268, 6.152], [9.177, 7.151, 16.666], [8.734, 4.975, 12.59], [8.351, 9.051, 7.396], [9.152, 0.88, 7.981], [5.559, 10.349, 6.773], [6.641, 4.218, 17.931], [0.915, 7.105, 15.225], [2.138, 6.81, 7.415], [2.254, 2.373, 10.397], [9.518, 9.259, 9.659], [6.463, 2.029, 11.853], [1.426, 1.911, 13.017], [9.245, 4.48, 8.124], [2.243, 1.184, 7.806], [7.773, 6.522, 7.491], [9.177, 6.209, 11.664], [4.566, 7.209, 11.349], [9.147, 3.828, 6.615], [1.614, 5.299, 5.357], [5.268, 3.143, 11.9], [8.038, 7.598, 5.154], [1.598, 0.23, 5.404], [6.657, 4.666, 8.751], [1.607, 3.85, 6.162], [4.051, 5.562, 8.674], [10.165, 6.702, 6.52], [6.602, 9.758, 5.633], [7.206, 1.115, 10.757], [1.216, 6.734, 6.08], [0.861, 0.356, 10.079], [5.447, 7.58, 12.616], [4.89, 9.76, 9.558], [2.69, 1.112, 6.237], [6.432, 3.834, 16.369], [2.99, 6.782, 11.725], [10.088, 10.174, 10.881], [4.41, 8.446, 10.343], [1.354, 1.385, 14.63], [8.066, 5.465, 8.671], [4.895, 3.602, 10.368], [8.637, 0.491, 11.356], [8.619, 6.443, 6.118], [5.19, 9.317, 8.005], [2.451, 5.576, 8.428], [8.099, 9.102, 5.784], [5.479, 3.982, 22.029], [4.01, 7.483, 23.416], [2.714, 2.236, 23.791], [0.008, 1.998, 15.322], [5.156, 9.232, 23.841], [6.191, 5.57, 20.233], [1.648, 4.157, 17.613], [8.009, 3.984, 21.838], [4.697, 1.384, 17.221], [6.596, 5.732, 22.319], [1.345, 2.236, 22.316], [0.953, 2.374, 20.109], [7.058, 2.348, 15.95], [2.409, 8.089, 17.494], [1.346, 9.234, 22.314], [9.216, 7.464, 19.938], [10.407, 2.232, 23.843], [7.588, 8.339, 16.752], [1.866, 5.587, 20.206], [2.715, 9.237, 23.788], [2.713, 5.739, 23.79], [4.009, 0.483, 23.419], [7.791, 4.085, 19.501], [2.243, 0.908, 18.172], [0.562, 0.392, 19.28], [4.326, 10.066, 15.47], [0.355, 6.44, 11.859], [3.486, 7.682, 14.411], [4.065, 4.718, 20.233], [2.759, 7.484, 21.831], [5.551, 8.027, 17.345], [5.154, 5.732, 23.841], [1.458, 9.274, 20.219], [7.964, 5.736, 23.795], [7.05, 2.266, 20.144], [5.176, 8.736, 14.317], [0.229, 3.985, 22.029], [3.906, 3.277, 19.126], [0.23, 7.485, 22.028], [10.408, 9.234, 23.841], [9.26, 7.484, 23.421], [9.353, 3.869, 18.182], [9.305, 1.322, 18.799], [3.105, 2.536, 17.396], [6.574, 9.224, 20.253], [5.684, 7.572, 19.314], [4.008, 3.982, 23.419], [8.01, 0.484, 21.837], [6.259, 10.31, 13.638], [7.966, 2.236, 23.796], [8.011, 7.483, 21.837], [0.405, 8.167, 16.865], [9.394, 5.421, 20.124], [6.597, 2.235, 22.321], [7.683, 7.389, 18.724], [7.258, 4.931, 15.476], [4.008, 6.265, 18.982], [2.759, 0.485, 21.832], [5.481, 0.485, 22.029], [9.262, 0.483, 23.42], [0.231, 0.484, 22.025], [1.345, 5.736, 22.315], [2.37, 7.601, 19.501], [5.156, 2.233, 23.846], [6.597, 9.234, 22.318], [7.786, 0.303, 19.648], [5.483, 7.483, 22.028], [9.259, 3.984, 23.423], [7.965, 9.237, 23.794], [0.526, 4.164, 19.275], [2.757, 3.985, 21.835], [10.407, 5.735, 23.844], [7.44, 10.15, 17.74], [6.822, 7.786, 14.902], [9.75, 4.806, 15.876], [8.259, 9.404, 13.364], [3.916, 2.38, 12.468], [4.058, 8.768, 19.519], [1.574, 8.346, 13.642], [0.361, 7.298, 18.756], [8.74, 9.6, 15.445], [4.796, 3.826, 16.069], [0.096, 10.033, 17.467], [2.051, 4.326, 12.07], [3.448, 6.132, 16.302], [3.924, 9.885, 17.599], [6.943, 5.85, 13.507], [10.448, 9.459, 12.252], [8.959, 0.994, 16.581], [9.365, 9.504, 19.98], [5.078, 1.531, 15.042]]}, "structure_after_r2SCAN": {"cell_angstrom": [10.5, 10.5, 29.0], "elements": "O O O O O O O O O Si O O Si Si O Si Si Si O O O O O O O Si O O O O O Si O O O O O O O O O O Si Si Si O Si O O O Si O O O Si Si O O Si Si Si O Si O Si Si O O Si O Si Si O Hf O O O O O O O Hf Hf O O O Hf Hf O Hf O O O Hf Hf O Hf O O O Hf O O O O O O Hf O O O O Hf O O Hf O Hf Hf O O O O Hf O Hf O O O O O Hf O Hf Hf O Hf Hf O Hf O Hf O O O O Sr Gd O O Gd O O O O O Sr Gd Gd O Gd O Gd", "tags": "1001000100101011101011011101100011011110001100100000001011101111101100002221211212211121211222111111121212112122211111221221121112222212212221221111111111111111111", "positions_angstrom": [[5.58, 4.29, 12.886], [7.977, 2.748, 6.781], [0.426, 9.484, 7.364], [2.604, 2.197, 15.205], [2.584, 2.646, 5.654], [4.185, 0.449, 6.115], [9.515, 9.741, 5.177], [1.618, 5.638, 9.777], [2.039, 4.202, 7.68], [7.746, 1.691, 7.977], [1.344, 10.314, 14.65], [6.371, 1.012, 7.52], [2.227, 1.073, 9.44], [0.568, 9.525, 5.737], [5.504, 6.105, 10.675], [5.277, 4.966, 9.544], [1.749, 5.756, 11.366], [9.56, 9.828, 8.151], [6.222, 10.408, 10.235], [1.297, 8.131, 5.24], [8.665, 6.011, 10.09], [3.623, 0.292, 9.738], [8.597, 4.931, 5.54], [8.398, 7.518, 12.27], [7.53, 2.132, 9.504], [2.337, 2.732, 11.947], [0.085, 3.268, 6.152], [9.172, 7.431, 16.494], [8.775, 5.056, 12.648], [8.351, 9.051, 7.396], [9.152, 0.88, 7.981], [5.559, 10.349, 6.773], [6.524, 4.397, 17.801], [0.901, 7.2, 15.134], [2.138, 6.81, 7.415], [2.249, 2.433, 10.339], [9.53, 9.272, 9.658], [6.438, 2.055, 11.818], [1.39, 1.845, 12.888], [9.245, 4.48, 8.124], [2.243, 1.184, 7.806], [7.773, 6.522, 7.491], [9.191, 6.248, 11.653], [4.553, 7.25, 11.331], [9.147, 3.828, 6.615], [1.614, 5.299, 5.357], [5.241, 3.155, 11.853], [8.038, 7.598, 5.154], [1.598, 0.23, 5.404], [6.657, 4.666, 8.751], [1.607, 3.85, 6.162], [4.051, 5.562, 8.674], [10.165, 6.702, 6.52], [6.602, 9.758, 5.633], [7.182, 1.135, 10.734], [1.216, 6.734, 6.08], [0.855, 0.399, 10.044], [5.427, 7.7, 12.574], [4.876, 9.774, 9.552], [2.69, 1.112, 6.237], [6.319, 4.044, 16.233], [3.001, 6.77, 11.7], [10.083, 10.233, 10.854], [4.357, 8.446, 10.286], [1.281, 1.451, 14.538], [8.066, 5.465, 8.671], [4.871, 3.615, 10.329], [8.629, 0.547, 11.295], [8.619, 6.443, 6.118], [5.19, 9.317, 8.005], [2.451, 5.576, 8.428], [8.099, 9.102, 5.784], [5.41, 4.224, 21.801], [3.941, 7.724, 23.188], [2.645, 2.477, 23.563], [-0.055, 2.143, 15.138], [5.087, 9.474, 23.614], [6.148, 5.808, 20.025], [1.552, 4.403, 17.398], [7.94, 4.225, 21.611], [4.601, 1.667, 17.026], [6.527, 5.974, 22.092], [1.276, 2.477, 22.088], [0.884, 2.636, 19.905], [6.918, 2.561, 15.786], [2.357, 8.357, 17.33], [1.278, 9.476, 22.086], [9.182, 7.708, 19.757], [10.338, 2.474, 23.615], [7.575, 8.586, 16.623], [1.788, 5.821, 19.991], [2.646, 9.478, 23.561], [2.644, 5.98, 23.562], [3.94, 0.724, 23.191], [7.728, 4.303, 19.318], [2.152, 1.154, 18.0], [0.481, 0.632, 19.127], [4.273, 10.254, 15.325], [0.368, 6.489, 11.829], [3.489, 7.79, 14.319], [3.995, 4.94, 20.027], [2.691, 7.726, 21.604], [5.523, 8.266, 17.146], [5.085, 5.973, 23.614], [1.401, 9.509, 20.011], [7.895, 5.977, 23.567], [6.963, 2.496, 19.951], [5.154, 8.863, 14.299], [0.16, 4.226, 21.802], [3.791, 3.517, 18.926], [0.162, 7.726, 21.801], [10.339, 9.476, 23.614], [9.191, 7.725, 23.194], [9.268, 4.061, 17.991], [9.23, 1.567, 18.672], [2.997, 2.758, 17.205], [6.504, 9.451, 20.043], [5.639, 7.783, 19.113], [3.939, 4.223, 23.192], [7.941, 0.725, 21.609], [6.174, 10.389, 13.482], [7.897, 2.477, 23.568], [7.942, 7.724, 21.609], [0.386, 8.452, 16.696], [9.338, 5.66, 19.899], [6.528, 2.476, 22.094], [7.647, 7.629, 18.549], [7.214, 5.129, 15.396], [3.948, 6.49, 18.79], [2.69, 0.726, 21.605], [5.412, 0.726, 21.802], [9.193, 0.724, 23.192], [0.162, 0.725, 21.798], [1.276, 5.977, 22.088], [2.318, 7.834, 19.322], [5.087, 2.474, 23.618], [6.528, 9.475, 22.091], [7.714, 0.535, 19.474], [5.414, 7.724, 21.8], [9.19, 4.225, 23.195], [7.896, 9.478, 23.566], [0.445, 4.412, 19.073], [2.688, 4.226, 21.607], [10.338, 5.976, 23.616], [7.343, 10.4, 17.585], [6.88, 7.976, 14.767], [9.747, 5.092, 15.685], [8.192, 9.484, 13.291], [3.886, 2.392, 12.422], [4.019, 8.95, 19.379], [1.567, 8.431, 13.543], [0.311, 7.556, 18.563], [8.692, 9.846, 15.341], [4.693, 4.086, 15.904], [0.011, 10.268, 17.354], [2.021, 4.338, 12.089], [3.262, 6.264, 16.198], [3.889, 10.146, 17.483], [6.885, 5.956, 13.42], [10.442, 9.531, 12.222], [8.856, 1.29, 16.441], [9.293, 9.735, 19.805], [4.969, 1.746, 14.806]]}, "run_times": ["melt and quench of 2 cells with the learned potential PET-MAD, 64 runs (163 atoms): 2,127 to 6,183 s each on 4 vCPUs (AMD EPYC, Intel Xeon).", "r²SCAN relaxation in VASP, 128 runs (163 atoms): 764 to 6,133 s each on 16 vCPUs (AMD EPYC, Intel Xeon).", "HSE06 single point in VASP, 4 runs (163 atoms): 1,410 to 1,821 s each on 16 vCPUs (AMD EPYC, Intel Xeon)."]}